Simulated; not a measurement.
{"formula": "BaLaZnRuO6", "space_group": "P1", "property": "band gap", "method": {"name": "HSE06, without phonons or spin–orbit coupling", "program": "dft", "known_error": "In our one test on a magnet of a 4d or 5d metal HSE06's gap was about 2 eV wider than the measured one, and in 44 magnetic insulators of 3d metals it missed by 0.7 eV on average."}, "notes": ["Whether the gap is direct is judged in the zone of the magnetic cell, which is twice as large as the crystal's primitive cell and folds its bands.", "Excitations within a partly filled d shell can absorb light far below this gap.", "The remaining notes are on the crystal's structure and ground state.", "r²SCAN can choose the wrong magnetic order, or give one to a crystal that really has none."], "caution": "The crystal's structure or ground state is in some doubt; see the notes after the results.", "values": {"band_gap_eV": 2.65, "gap_type": "indirect", "least_direct_gap_eV": 2.68}, "structure": {"cell": {"a": 5.619, "b": 5.652, "c": 5.682, "alpha": 91.15, "beta": 119.58, "gamma": 119.59}, "sites": [["Ba", "1a", 0, 0, 0], ["La", "1a", 0.9838, 0.493, 0.4916], ["Zn", "1a", 0.4989, 0.2512, 0.7504], ["Ru", "1a", 0.5035, 0.7524, 0.252], ["O", "1a", 0.0211, 0.536, 0.0694], ["O", "1a", 0.4109, 0.4955, 0.9315], ["O", "1a", 0.5189, 0.4965, 0.4791], ["O", "1a", 0.5822, 1.0333, 0.5331], ["O", "1a", 0.5234, 0.0243, 0.0406], ["O", "1a", 0.9887, 0.9355, 0.4646]], "relaxed_in": "r²SCAN", "starting_structure": "a calculated one from the Materials Project"}, "ground_state": {"method": "r²SCAN", "program": "dft", "energy_above_hull_meV_per_atom": 20, "band_gap_eV": 1.37, "magnetic_order": "antiferromagnetic"}, "notes_on_the_results": {"notes": ["The remaining notes are on the crystal's structure and ground state.", "The ground state leaves out spin–orbit coupling, which is strong on Ru, and can change or remove the moments, and with them the order and any gap."]}, "run_times": {"this_property": ["HSE06 single point with band energies (20 atoms, 36 k-points, bands at 9 k-points, spin-polarised): 2.4 min on 16 vCPUs (Intel Xeon)."]}}